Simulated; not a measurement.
{"formula": "Ga3AlO6", "space_group": "P-1", "property": "core-level binding energy in X-ray photoemission", "of": {"line": "O 1s"}, "method": {"name": "HSE06 without the valence electrons' spin–orbit coupling, with a core electron taken out of one atom in a supercell of 80 atoms, and the valence electrons relaxed (ΔSCF)", "program": "dft", "known_error": "In our tests without moments, this calculation in HSE06 missed 25 measured lines of B to Ti by 0.45 eV on average, mostly on the low side."}, "notes": ["The hole leaves the supercell charged. The DFT code adds 0.62 eV for its periodic images, with the electrons' permittivity of 3.5 to 3.6 that it gives in r²SCAN.", "Counted from the valence band's top, an energy tells as much of that top as of the atom's charge, and a spectrum that is counted from the Fermi level would lie higher.", "The sites of O are numbered as the structure lists them, and a value without a site is the mean over its atoms.", "The energies are the calculation's own, with no measured line to set their scale. In the supercell, the DFT code's search for a lower state of the electrons was off. Satellites, vibrations and surfaces are left out.", "The remaining notes are on the crystal's structure and ground state.", "The gap in r²SCAN is typically 20 to 30% too narrow, by our tests."], "structure": {"cell": {"a": 6.001, "b": 6.244, "c": 6.498, "alpha": 71.31, "beta": 62.51, "gamma": 76.06}, "sites": [["Ga", "2i", 0.0764, 0.3186, 0.1892], ["Ga", "2i", 0.1054, 0.1787, 0.7049], ["Ga", "2i", 0.401, 0.8149, 0.2957], ["Al", "2i", 0.4206, 0.6808, 0.8207], ["O", "2i", 0.0618, 0.6551, 0.0613], ["O", "2i", 0.1294, 0.9929, 0.248], ["O", "2i", 0.2335, 0.3286, 0.3884], ["O", "2i", 0.2851, 0.6709, 0.6145], ["O", "2i", 0.3706, 0.998, 0.7633], ["O", "2i", 0.4497, 0.352, 0.9365]], "relaxed_in": "r²SCAN", "starting_structure": "an ordered model of a disordered alloy, made by putting other elements into a structure from the Materials Project or the Crystallography Open Database and relaxing it with the learned potential PET-OMat"}, "values": {"binding_energy_from_the_valence_band_top_eV": 527.24, "binding_energy_from_the_valence_band_top_by_site_eV": {"O1": 527.37, "O2": 527.33, "O3": 526.99, "O4": 526.99, "O5": 527.35, "O6": 527.4}, "counted_from": "the valence band's top"}, "ground_state": {"method": "r²SCAN", "program": "dft", "energy_above_hull_meV_per_atom": 3, "magnetic_order": "none"}, "notes_on_the_results": {"notes": ["The same calculation in plain r²SCAN gives a mean of 528.77 eV. Part of that difference is the core's own, and alike in all of the element's crystals."]}, "run_times": {"this_property": ["HSE06 single point (20 atoms, 32 k-points): 20 s on 16 vCPUs (AMD EPYC).", "r²SCAN DFPT permittivity and Born charges with their ground state (20 atoms, 48 k-points, further k-points of its own for the field's response): 1.7 min on 4 vCPUs (Intel Xeon Platinum 8259CL).", "pydefect, image-charge correction: 2 s on 4 vCPUs (Intel Xeon).", "HSE06 ΔSCF core-level binding energy from a ground state and a spin-polarised core-hole run, 6 runs (80 atoms, 8 k-points): 31 to 37 min each on 32 vCPUs (AMD EPYC), summing to 3.4 h.", "r²SCAN single point (20 atoms, 32 k-points): 9 s on 4 vCPUs (AMD EPYC).", "r²SCAN ΔSCF core-level binding energy from a ground state and a spin-polarised core-hole run, 6 runs (80 atoms, 8 k-points): 86 s to 1.7 min each on 16 vCPUs (AMD EPYC), summing to 9.9 min.", "Together these used 110 vCPU-hours."]}}